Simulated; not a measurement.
{"formula": "Ba2YAlSe5", "space_group": "P-1", "property": "point defect", "of": {"defect": "K on Ba's site", "site": ["Ba", "2i", 0.1308, 0.4759, 0.2893]}, "method": {"name": "r²SCAN+rVV10 supercell at one k-point, searched from several starting structures in PBEsol, corrected for its size, and set against HSE06's band edges", "program": "VASP 6.6.1, with our DFT code for the band edges and the permittivity, and pydefect 0.10.1 for the correction", "known_error": "Twenty-four acceptors' levels were 0.26 eV from measured ones on average, and mostly too deep, and localised holes were up to 0.8 eV too deep; formation energies were 0.5 eV off for Schottky and Frenkel pairs, nearly all in halides, and a like calculation of neutral oxygen vacancies was 0.8 eV off."}, "notes": ["Charges from +1 to −1 were calculated, in a supercell of 54 atoms whose images lie 10.6 Å apart. There, at one mean-value k-point, away from Γ, VASP relaxed eleven defect structures with PBEsol, and then, with r²SCAN+rVV10, the best at each charge that the defect held. A relaxation stops, often at its first step in the second functional, once it is predicted to gain under 4 meV more in the first or 8 meV in the second, and that gain is counted. One that runs out of steps may have up to 50 meV left. The size correction (after Kumagai and Oba) uses a static permittivity of 11.5 to 12.5 by axis. Of two sites it is on the one that is lowest at a charge of −1, by 0.00 eV in PBEsol. Its other charges were started only there, and on another site its levels may differ.", "The remaining notes are on the crystal's structure and ground state.", "The gap in r²SCAN+rVV10 is typically 20 to 30% too narrow, by our tests."], "caution": "Some of these results are doubtful; see the notes after them.", "values": {"host_band_gap_eV": 2.53, "stable_charges": [0, -1], "further_charges_may_be_stable": true, "transition_levels": [{"charges": "0/-1", "above_valence_band_eV": 0.42, "below_conduction_band_eV": 2.11, "kind": "hole localised at the defect"}], "formation_energy_with_fermi_level_at_valence_band_top_eV": {"0": 0.96, "-1": 1.38}, "formation_energy_with_fermi_level_in_mid_gap_eV": 0.11, "growth_for_these_energies": {"favours_the_defect": "most", "chemical_potentials_from_elements_at_0_K_eV": {"K": -2.48, "Ba": -4.81}, "in_equilibrium_with": ["solid BaAl₂Se₄ from the Materials Project", "solid BaSe₃ from the Materials Project", "solid Ba₂AlSe₄ (structure by analogy)", "solid KYSe₂ (structure by analogy)"]}, "unpaired_electrons": {"0": 1, "-1": 0}, "capture_of_a_carrier": {"charge_before": 0, "captures": "electron", "zero_phonon_line_eV": 2.11, "relaxation_energy_eV": 0.61, "mean_phonon_energy_meV": 23, "huang_rhys_factor": 26.3, "classical_barrier_to_nonradiative_capture_eV": 0.94, "emission_peak_if_radiative_eV": 1.51, "emission_width_at_300_K_eV": 0.43}}, "structure": {"cell": {"a": 7.293, "b": 8.683, "c": 9.424, "alpha": 103.57, "beta": 102.9, "gamma": 107.46}, "sites": [["Ba", "2i", 0.1308, 0.4759, 0.2893], ["Ba", "2i", 0.1627, 0.991, 0.2951], ["Y", "2i", 0.4977, 0.2295, 0.998], ["Al", "2i", 0.3044, 0.3717, 0.6899], ["Se", "2i", 0.008, 0.7582, 0.5057], ["Se", "2i", 0.2037, 0.9108, 0.9453], ["Se", "2i", 0.2117, 0.4076, 0.9252], ["Se", "2i", 0.4815, 0.6499, 0.6876], ["Se", "2i", 0.488, 0.1866, 0.6852]], "relaxed_in": "r²SCAN+rVV10", "starting_structure": "a guess, made by putting other elements into another crystal's structure, and relaxing or resizing it with learned potentials"}, "ground_state": {"method": "r²SCAN+rVV10", "program": "our DFT code", "energy_above_hull_meV_per_atom": 0, "magnetic_order": "none"}, "notes_on_the_results": {"notes": ["Aligned by the mean electrostatic potential, HSE06's valence-band top lies 0.30 eV below r²SCAN+rVV10's, and its conduction-band bottom 0.17 eV above r²SCAN+rVV10's, whose gap is 2.06 eV with the supercell's settings. Unless it is said below, a deep level stays put while those edges move, so its depth changes by that edge's shift.", "At the level (0/−1) the hole is localised on a pair of Se that were 3.75 Å apart. Its energy is taken from the orbital that it empties, in the distorted cell with that orbital filled, since r²SCAN would spread it out, and moves with the valence-band top from r²SCAN to HSE06. It isn't known whether the defect can turn positive, since no starting structure put a second hole into the first one's distortion.", "At a charge of −1, it has 8 Se at 3.24 to 3.70 Å and 2 Al at 3.83 Å, where Ba had 8 Se at 3.22 to 3.69 Å and 2 Al at 3.81 to 3.87 Å. At a charge of 0 the defect has the localised hole. It is shared by two Se, which close from 3.75 to 3.43 Å and hold 44% and 26% of its orbital.", "At a charge of 0 the defect can capture an electron from the conduction-band bottom, which frees 2.11 eV. The atoms then move, by 4.6 amu^½ Å in mass-weighted distance, and give 0.61 eV to phonons, so the emission peaks at 1.51 eV. Of that relaxation, 0.16 eV is the correction for the cell's size, mostly for the ions' polarisation beyond it. The motion and its forces are only those within the cell. By the forces that set off that motion, the phonons' mean energy is 23 meV, and so the Huang–Rhys factor is 26. That makes the band 0.28 eV wide at half its height in the cold, and 0.43 eV at 300 K. The two states' parabolas cross 0.94 eV up, which is the classical barrier to capture without light. Any error in HSE06's gap passes into these energies. Stiff modes rule the phonons' mean energy, so the Huang–Rhys factor is a lower bound. In our tests in GaN, this method's emission peaks were 0.15 to 0.9 eV too low.", "These further numbers aren't settled. A state at a charge of +1 isn't counted, since this method can't put a further, loosely held hole on the same footing as the trapped first one. If it is counted, then by r²SCAN+rVV10's own states, at +1, 0 and −1, without the trapped one, (+1/−1) lies 0.11 eV above the valence-band top.", "With the Fermi level less than 1.16 eV below the conduction-band bottom its energy is below zero, so it would form until it had pushed the Fermi level back.", "Only the nearest neighbours are listed, so longer bonds may be left out. HSE06 often makes so wide a gap too narrow, by a few tenths of an eV or, in the widest, by over 2 eV, so levels may lie further from one edge or both than is given, and one just inside the true gap may be missed. The edges' error also passes into the formation energies of charged states, and of those with a shallow or localised carrier."]}, "run_times": {"this_property": ["Our DFT code, r²SCAN single point (18 atoms, 24 k-points): 19 s on 4 vCPUs (AMD EPYC).", "Our DFT code, r²SCAN single point (18 atoms, 80 k-points): 17 s on 16 vCPUs (AMD EPYC).", "Our DFT code, r²SCAN single point with band energies, 3 runs (18 atoms, 24 k-points): from 10 s (bands at 14 k-points) to 22 s (bands at 93 k-points) on 16 vCPUs (AMD EPYC), summing to 44 s.", "Our DFT code, HSE06 single point with band energies (18 atoms, 24 k-points, bands at 1 k-point): 3.9 min on 32 vCPUs (Intel Xeon).", "Our DFT code, r²SCAN single point with band energies (18 atoms, 36 k-points, bands at 4 k-points): 8 s on 16 vCPUs (AMD EPYC).", "Our DFT code, r²SCAN DFPT Γ-point phonons, permittivity and Born charges with their ground state (18 atoms, 36 k-points, further k-points of its own for the field's response): 94 s on 16 vCPUs (AMD EPYC).", "pydefect, finite-size charge corrections, 19 runs: 2 to 4 s each on 4 vCPUs, summing to 49 s.", "Its runs, timed or not, include those on the perfect crystal, and any on an element, but not those behind its hull of competing phases."]}}